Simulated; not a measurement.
{"material": "amorphous SiO₂/largely crystalline HfO₂ with an oxide layer of 75% Ti and 25% Pm", "family": "dipole layers between amorphous silica and largely crystalline hafnia", "design": {"dopant": "Ti", "codopant": "Pm", "share": 25}, "added_cations_1e14_per_cm2": {"Pm": 1.81, "Ti": 5.44}, "method": "Learned potentials made this structure. NEP89 quenched the two films, and PET-MAD relaxed them, and then, with every mass set to 25 u, melted the middle of the stack at 5000 K, held it at 3200 K for 4.5 ps, cooled it to 1400 K in 9 ps and then to 100 K, and relaxed it. r²SCAN in our DFT code at 500 eV (PAW, Γ point, dipole correction) then relaxed it for up to 12 steps, towards 0.12 eV/Å. Atoms tagged 0 stayed where the potentials put them, and those tagged 2 moved as one body. The undoped stacks' and crystalline oxides' values were calculated beforehand in our DFT code, with the same PAW files. A threshold shift is the vacuum step of a blank, which is the same stack with a layer of HfO₂, less this stack's. The learned potential is poor for open 4f shells, so it melted La in place of Pm, and only the DFT relaxation tells the two apart. There Pm is trivalent, with its 4f electrons held in the core, so their levels are left out of the gap.", "check_against_measurements": "This method missed its check: for six elements, differences between mean shifts were 0.32 V off, where 0.25 was allowed and predicting no change gives 0.44. That supports a large change's direction, and not its size. The other quantities are unchecked. No measured shift was compared for Pm. Measured with Ti alone, in other stacks: about +0.25 V for 1 nm of its oxide (Maeng et al., Applied Physics Letters 96, 082905, 2010).", "limits": "There is no silicon channel, gate metal or fixed charge, and the layer was put at the interface by hand. The potentials have no explicit long-range electrostatics. PET-MAD's energies favour large dipoles more than r²SCAN's do, so it probably exaggerates differences between layers. The slab's free faces can set its gap. The melt's height is fixed by an assumed volume for each oxide, which the added thickness mostly repeats.", "note": "This is one small glass. Its step scatters from glass to glass by 0.6 to 1.2 V, depending on the layer, so only the mean of many is a prediction. A state's shares are as our DFT code divides it among the atoms, and another division would give other shares.", "caution": "Some of these results are doubtful; see the notes after them.", "zero_of_the_shifts": "The blank only adds HfO₂ to HfO₂, which should shift nothing, yet its vacuum step lies 0.26 ± 0.05 V from that of the stack with no layer, for an unknown cause. So the zero of these shifts is unsure by about that much, and those from the blank were mostly more negative than the measured ones. This layer's mean shift is negative from the blank and positive from the stack with no layer, so the calculation doesn't show which way it moves a threshold.", "threshold_shift_of_all_cells_V": {"mean": -0.133, "standard_error": 0.073, "cells": 127, "mean_from_the_stack_with_no_layer": 0.135}, "r2SCAN": {"vacuum_step_hafnia_less_silica_eV": -0.768, "slab_gap_eV": 3.025, "highest_filled_state_shares": {"O": 0.96, "Si": 0.0, "Hf": 0.04, "Ti": 0.0, "Pm": 0.0}, "lowest_empty_state_shares": {"O": 0.21, "Si": 0.0, "Hf": 0.03, "Ti": 0.76, "Pm": 0.0}, "threshold_shift_V": -1.159, "largest_force_left_eV_per_angstrom": 0.118, "dopants": {"Pm": {"effective_coordination_number": 6.41, "oxygen_bond_angstrom": 2.444, "share_of_its_oxygens_on_Si": 0.0, "share_of_its_oxygens_on_Hf": 0.93}, "Ti": {"effective_coordination_number": 4.2, "oxygen_bond_angstrom": 1.858, "share_of_its_oxygens_on_Si": 0.14, "share_of_its_oxygens_on_Hf": 0.77}}, "Si_O_Si_bridges": 45, "oxygens_on_one_Si": 6, "O_O_bonds": 0}, "structure_from_the_learned_potentials": {"cell_angstrom": [10.5, 10.5, 29.0], "elements": "O O O O Si O O Si Si Si O O Si O O O O Si Si O O O O O Si Si O Si O O O O O Si Si Si O Si Si Si Si O O O O O O Si O O O O O O O O O O Si Si Si O O Si O O Si O O O Si O O O O O Hf O O Hf O O O O Hf O O O O O O O Hf O Hf O Hf O O Hf O O Hf Hf Hf Hf O Hf Hf O O Hf O O Hf O O O O O O Hf Hf O Hf O O O O O Hf Hf Hf O O Hf O Hf O O Hf O O O Ti O O O Pm O O O O Ti Ti Ti O O O Ti O O O Ti O O Pm", "tags": "10110100000110001001000101100101011111111000110110010101111011101001000121111222212212211111221112221112111221121212212121112112121222221221122211111111111111111111111", "positions_angstrom": [[2.408, 6.223, 10.333], [8.428, 9.501, 7.363], [1.323, 2.664, 9.493], [8.636, 2.647, 15.238], [6.46, 1.243, 5.886], [8.794, 7.929, 11.749], [7.334, 5.438, 5.603], [0.918, 10.482, 6.4], [5.293, 10.36, 8.131], [8.407, 6.592, 6.062], [3.147, 2.494, 5.969], [9.002, 5.371, 12.389], [7.267, 7.939, 11.213], [2.041, 4.934, 5.94], [6.105, 4.55, 7.853], [6.341, 0.931, 7.479], [5.294, 10.368, 9.708], [0.314, 2.493, 8.213], [7.405, 8.448, 8.058], [1.585, 0.17, 9.927], [0.814, 1.424, 7.123], [8.409, 8.034, 5.231], [5.873, 8.886, 7.67], [4.655, 5.132, 10.166], [0.693, 5.272, 6.807], [5.317, 10.289, 11.3], [5.641, 1.301, 11.857], [3.574, 0.929, 6.015], [9.287, 2.164, 8.606], [5.408, 2.77, 9.652], [3.861, 0.274, 7.49], [3.81, 9.916, 11.722], [2.281, 0.068, 5.502], [0.6, 9.621, 9.18], [0.734, 8.503, 13.695], [9.809, 6.648, 11.801], [6.714, 3.785, 16.35], [1.08, 6.63, 9.579], [9.091, 1.197, 9.909], [7.382, 5.132, 12.375], [2.796, 0.238, 12.669], [7.872, 6.982, 7.554], [10.147, 10.115, 5.452], [5.003, 0.852, 5.216], [6.354, 9.148, 11.846], [0.879, 8.208, 9.826], [0.218, 3.897, 7.472], [6.394, 2.396, 10.89], [2.115, 1.6, 12.013], [9.927, 5.966, 6.036], [1.153, 6.205, 8.035], [3.918, 6.601, 12.466], [7.592, 0.254, 5.226], [3.724, 0.912, 13.804], [3.555, 4.084, 7.98], [7.602, 1.426, 10.389], [1.626, 9.698, 13.057], [7.071, 5.023, 13.949], [1.202, 1.559, 10.68], [6.264, 4.364, 6.221], [3.514, 5.549, 11.279], [9.596, 10.193, 9.517], [10.289, 6.05, 10.371], [4.898, 4.13, 8.894], [10.13, 1.616, 11.105], [6.743, 2.852, 5.772], [3.355, 4.049, 6.354], [2.89, 4.247, 12.047], [0.94, 9.397, 7.604], [4.732, 4.597, 5.666], [8.635, 9.6, 5.754], [7.377, 8.29, 9.654], [4.489, 9.564, 21.968], [0.658, 2.257, 17.548], [8.058, 4.457, 20.089], [5.954, 0.635, 19.856], [6.143, 5.829, 19.901], [7.258, 0.818, 23.728], [1.96, 9.562, 21.762], [0.718, 2.564, 23.35], [7.257, 7.82, 23.74], [6.966, 6.411, 18.131], [7.257, 4.313, 23.734], [4.814, 4.318, 23.776], [8.402, 9.281, 15.575], [4.814, 7.812, 23.779], [4.493, 2.566, 21.963], [2.772, 7.905, 20.157], [8.484, 0.765, 20.083], [5.682, 9.207, 17.992], [3.155, 4.234, 20.164], [8.388, 2.472, 18.084], [5.963, 2.565, 23.357], [9.736, 9.564, 21.971], [0.769, 3.969, 16.34], [9.807, 9.069, 14.168], [1.775, 2.871, 19.567], [4.816, 0.817, 23.779], [7.209, 6.073, 21.779], [5.961, 9.564, 23.36], [6.73, 0.381, 15.195], [8.484, 7.936, 20.077], [7.018, 2.505, 19.613], [0.712, 6.065, 23.353], [9.752, 0.933, 18.552], [1.798, 9.716, 19.748], [2.212, 4.785, 17.339], [3.375, 7.815, 22.248], [5.957, 6.066, 23.36], [5.74, 7.788, 20.304], [0.546, 7.226, 12.69], [8.622, 7.816, 22.261], [8.561, 0.225, 16.97], [7.207, 9.566, 21.775], [4.493, 0.477, 18.444], [4.492, 6.067, 21.96], [10.07, 4.318, 23.781], [5.936, 1.802, 17.656], [2.011, 7.818, 23.726], [4.364, 6.107, 18.714], [9.738, 6.068, 21.967], [2.436, 6.039, 19.395], [6.903, 9.211, 19.807], [3.16, 2.154, 18.103], [3.378, 4.316, 22.245], [3.288, 0.593, 20.128], [1.146, 7.069, 18.188], [1.964, 2.567, 21.762], [0.118, 9.566, 18.566], [2.011, 4.312, 23.719], [3.612, 6.994, 14.396], [3.38, 0.815, 22.245], [8.626, 4.317, 22.26], [10.071, 0.816, 23.779], [9.74, 2.568, 21.967], [0.716, 9.562, 23.352], [1.022, 10.473, 16.013], [8.628, 0.816, 22.257], [2.011, 0.813, 23.716], [3.584, 4.888, 14.617], [0.941, 8.6, 16.921], [1.962, 6.071, 21.766], [10.069, 7.813, 23.784], [7.213, 2.571, 21.773], [4.923, 10.486, 14.869], [2.677, 9.788, 17.93], [4.518, 8.805, 14.466], [6.944, 7.992, 15.819], [4.479, 4.166, 17.214], [5.639, 3.904, 19.357], [6.727, 6.446, 11.622], [6.938, 3.738, 11.627], [9.496, 4.971, 16.493], [2.466, 3.785, 13.801], [7.427, 1.827, 16.526], [5.83, 7.521, 17.145], [1.71, 7.847, 14.918], [0.759, 1.118, 19.902], [0.943, 4.501, 14.361], [8.073, 4.33, 15.376], [4.043, 0.56, 16.32], [2.191, 2.568, 15.39], [0.672, 4.548, 19.44], [2.184, 1.172, 16.59], [4.581, 6.672, 16.14], [9.56, 8.094, 16.662], [9.411, 6.098, 18.76]]}, "structure_after_r2SCAN": {"cell_angstrom": [10.5, 10.5, 29.0], "elements": "O O O O Si O O Si Si Si O O Si O O O O Si Si O O O O O Si Si O Si O O O O O Si Si Si O Si Si Si Si O O O O O O Si O O O O O O O O O O Si Si Si O O Si O O Si O O O Si O O O O O Hf O O Hf O O O O Hf O O O O O O O Hf O Hf O Hf O O Hf O O Hf Hf Hf Hf O Hf Hf O O Hf O O Hf O O O O O O Hf Hf O Hf O O O O O Hf Hf Hf O O Hf O Hf O O Hf O O O Ti O O O Pm O O O O Ti Ti Ti O O O Ti O O O Ti O O Pm", "tags": "10110100000110001001000101100101011111111000110110010101111011101001000121111222212212211111221112221112111221121212212121112112121222221221122211111111111111111111111", "positions_angstrom": [[2.396, 6.251, 10.355], [8.428, 9.501, 7.363], [1.323, 2.598, 9.504], [8.448, 2.447, 15.18], [6.46, 1.243, 5.886], [8.789, 7.799, 11.702], [7.334, 5.438, 5.603], [0.918, 10.482, 6.4], [5.293, 10.36, 8.131], [8.407, 6.592, 6.062], [3.147, 2.494, 5.969], [8.939, 5.234, 12.341], [7.251, 7.865, 11.203], [2.041, 4.934, 5.94], [6.105, 4.55, 7.853], [6.341, 0.931, 7.479], [5.296, 10.34, 9.702], [0.314, 2.493, 8.213], [7.405, 8.448, 8.058], [1.55, 0.093, 9.948], [0.814, 1.424, 7.123], [8.409, 8.034, 5.231], [5.873, 8.886, 7.67], [4.598, 5.067, 10.194], [0.693, 5.272, 6.807], [5.295, 10.216, 11.29], [5.589, 1.237, 11.834], [3.574, 0.929, 6.015], [9.287, 2.164, 8.606], [5.382, 2.739, 9.617], [3.861, 0.274, 7.49], [3.784, 9.784, 11.655], [2.281, 0.068, 5.502], [0.547, 9.58, 9.175], [0.694, 8.291, 13.679], [9.77, 6.494, 11.766], [6.516, 3.554, 16.317], [1.05, 6.584, 9.588], [9.068, 1.193, 9.904], [7.318, 5.054, 12.376], [2.75, 0.036, 12.639], [7.872, 6.982, 7.554], [10.147, 10.115, 5.452], [5.003, 0.852, 5.216], [6.349, 9.087, 11.839], [0.739, 8.147, 9.809], [0.218, 3.897, 7.472], [6.336, 2.34, 10.874], [2.071, 1.44, 12.05], [9.927, 5.966, 6.036], [1.153, 6.205, 8.035], [3.872, 6.386, 12.534], [7.592, 0.254, 5.226], [3.696, 0.643, 13.794], [3.555, 4.084, 7.98], [7.573, 1.411, 10.37], [1.602, 9.478, 13.033], [7.023, 4.944, 13.956], [1.179, 1.49, 10.692], [6.264, 4.364, 6.221], [3.42, 5.43, 11.291], [9.56, 10.189, 9.5], [10.286, 5.905, 10.343], [4.898, 4.13, 8.894], [10.108, 1.585, 11.109], [6.743, 2.852, 5.772], [3.355, 4.049, 6.354], [2.707, 4.128, 11.982], [0.94, 9.397, 7.604], [4.732, 4.597, 5.666], [8.635, 9.6, 5.754], [7.361, 8.257, 9.65], [4.28, 9.274, 21.923], [0.518, 1.995, 17.492], [7.9, 4.198, 20.026], [5.761, 0.346, 19.8], [6.001, 5.573, 19.837], [7.049, 0.528, 23.682], [1.752, 9.272, 21.716], [0.509, 2.274, 23.305], [7.049, 7.53, 23.694], [6.85, 6.148, 18.058], [7.049, 4.023, 23.688], [4.606, 4.028, 23.731], [8.32, 9.055, 15.496], [4.606, 7.522, 23.734], [4.285, 2.276, 21.918], [2.578, 7.605, 20.106], [8.292, 0.473, 20.019], [5.573, 8.936, 17.897], [2.949, 3.947, 20.114], [8.215, 2.205, 18.036], [5.754, 2.275, 23.311], [9.528, 9.274, 21.925], [0.643, 3.767, 16.349], [9.758, 8.86, 14.118], [1.613, 2.564, 19.521], [4.607, 0.527, 23.734], [7.0, 5.783, 21.733], [5.753, 9.274, 23.314], [6.589, 0.139, 15.175], [8.295, 7.606, 20.018], [6.83, 2.201, 19.558], [0.504, 5.775, 23.307], [9.587, 0.672, 18.506], [1.619, 9.433, 19.707], [2.13, 4.583, 17.262], [3.166, 7.524, 22.202], [5.749, 5.775, 23.314], [5.558, 7.517, 20.238], [0.518, 7.027, 12.661], [8.413, 7.526, 22.216], [8.443, 0.002, 16.876], [6.999, 9.276, 21.729], [4.307, 0.187, 18.393], [4.283, 5.777, 21.914], [9.862, 4.028, 23.736], [5.769, 1.541, 17.609], [1.802, 7.528, 23.68], [4.208, 5.786, 18.703], [9.529, 5.778, 21.921], [2.27, 5.753, 19.322], [6.734, 8.923, 19.749], [3.015, 1.907, 18.035], [3.169, 4.026, 22.199], [3.088, 0.33, 20.071], [0.898, 6.776, 18.183], [1.756, 2.277, 21.716], [-0.047, 9.311, 18.51], [1.803, 4.022, 23.674], [3.497, 6.667, 14.452], [3.171, 0.525, 22.2], [8.417, 4.027, 22.214], [9.862, 0.526, 23.734], [9.532, 2.278, 21.922], [0.508, 9.272, 23.306], [0.886, 10.19, 15.977], [8.42, 0.526, 22.211], [1.802, 0.523, 23.67], [3.491, 4.546, 14.578], [0.791, 8.314, 16.907], [1.753, 5.781, 21.721], [9.86, 7.523, 23.738], [7.005, 2.28, 21.727], [4.799, 10.18, 14.906], [2.535, 9.44, 17.909], [4.375, 8.488, 14.569], [6.863, 7.745, 15.69], [4.358, 3.889, 17.285], [5.477, 3.627, 19.332], [6.686, 6.383, 11.622], [6.842, 3.674, 11.638], [9.348, 4.719, 16.537], [2.29, 3.576, 13.746], [7.269, 1.58, 16.466], [5.777, 7.261, 17.018], [1.61, 7.599, 14.922], [0.566, 0.841, 19.863], [0.84, 4.37, 14.389], [7.903, 4.13, 15.398], [3.854, 0.292, 16.297], [1.958, 2.307, 15.284], [0.479, 4.222, 19.278], [1.997, 0.951, 16.503], [4.53, 6.284, 16.126], [9.403, 7.864, 16.606], [9.23, 5.777, 18.738]]}, "notes_on_the_results": {"known_limit": "Where our DFT code holds a lanthanide's 4f shell in the core, it uses pslibrary's PAW files with an added f projector. That projector was set by agreement with VASP, so a repeat in VASP isn't wholly independent. "}, "run_times": ["melt and quench of 2 cells with the learned potential PET-MAD, 64 runs (167 atoms): 2,032 to 8,424 s each on 4 vCPUs (AMD EPYC, Intel Xeon).", "r²SCAN relaxation in our DFT code, 128 runs (167 atoms): 123 to 1,285 s each on 16 vCPUs (AMD EPYC, Intel Xeon).", "HSE06 single point in our DFT code, 4 runs (167 atoms): 502 to 1,219 s each on 16 vCPUs (AMD EPYC, Intel Xeon)."]}